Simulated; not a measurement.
{"formula": "Tl3SrGa3I8", "space_group": "R-3m", "property": "electric field gradients and quadrupole couplings", "method": {"name": "r²SCAN+rVV10", "program": "dft", "known_error": "In our tests on 74 crystals, 83 quadrupole couplings of various elements lay typically 10% from the measured ones, and within 25% four times in five, though small ones can be far off."}, "notes": ["The gradients are for atoms at rest. Vzz is the tensor's principal value of largest size. A coupling is the size of eQVzz/h, for the isotope's tabulated quadrupole moment Q (Stone, IAEA, INDC(NDS)-0833, 2021). A site's number counts its element's sites in the structure's order.", "Spin–orbit coupling is left out, which can move the gradients at and beside Tl and I. In our tests it moved some heavy elements' by next to nothing, and Bi's in Bi₂Se₃ by over half.", "We haven't compared a gradient at Tl with measurement, so the known error doesn't cover it.", "The remaining notes are on the crystal's structure and ground state.", "Without spin–orbit coupling, the gap in r²SCAN+rVV10 of a halide of Tl or Pb is typically about 10% too narrow.", "With spin–orbit coupling a gap in r²SCAN+rVV10 is usually too narrow, so it needn't be nearer the real one than the gap without."], "values": {"sites": {"Tl": {"Vzz_1e21_V_per_m2": -2.89, "asymmetry": 0.05}, "Sr": {"Vzz_1e21_V_per_m2": 0.6, "asymmetry": 0.0, "isotope": "87Sr", "quadrupole_coupling_size_MHz": 4.4, "highest_NQR_line_MHz": 0.733}, "Ga": {"Vzz_1e21_V_per_m2": 0.177, "asymmetry": 0.37, "isotope": "69Ga", "quadrupole_coupling_size_MHz": 0.733, "highest_NQR_line_MHz": 0.375}, "I1": {"Vzz_1e21_V_per_m2": 1.3, "asymmetry": 0.0, "Vzz_axis": "along c", "isotope": "127I", "quadrupole_coupling_size_MHz": 21.6, "highest_NQR_line_MHz": 6.49}, "I2": {"Vzz_1e21_V_per_m2": -9.23, "asymmetry": 0.17, "Vzz_axis": "towards a neighbouring Sr", "isotope": "127I", "quadrupole_coupling_size_MHz": 154, "highest_NQR_line_MHz": 45.8}}}, "structure": {"cell": {"a": 9.369, "c": 23.922}, "sites": [["Tl", "9d", 0.5, 0, 0.5], ["Sr", "3a", 0, 0, 0], ["Ga", "9e", 0.5, 0, 0], ["I", "6c", 0, 0, 0.2568], ["I", "18h", 0.1677, 0.8323, 0.0771]], "relaxed_in": "r²SCAN+rVV10", "starting_structure": "a calculated one from the Alexandria database"}, "ground_state": {"method": "r²SCAN+rVV10", "program": "dft", "energy_above_hull_meV_per_atom": 90, "magnetic_order": "none"}, "notes_on_the_results": {"notes": ["By Löwdin's projections, I1's p orbital along the axis of Vzz holds 1.71 electrons, and the two across it 1.72 each on average; I2's p orbital along the axis of Vzz holds 1.83 electrons, and the two across it 1.70 each on average. These counts move charge from anions to cations, so they compare only between sites with like neighbours, and to about 0.03 electron. In our tests an imbalance of under 0.2 electron followed the gradient poorly."]}, "run_times": {"this_property": ["r²SCAN+rVV10 single point with electric field gradients (15 atoms, 4×4×4 k-mesh): 67 s on 4 vCPUs (Intel Xeon).", "r²SCAN+rVV10 single point (15 atoms, 4×4×4 k-mesh): 95 s on 4 vCPUs (Intel Xeon).", "Together these used 11 vCPU-minutes."]}}